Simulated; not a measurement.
{"formula": "NbCoRuGa", "space_group": "F-43m", "property": "magnetic ground state among collinear orders", "method": {"name": "r²SCAN", "program": "dft", "known_error": "On metals of V to Ni other than oxides and halides in our tests, it told rightly whether a magnet has a net moment or is an antiferromagnet in 82 of 96, made strong magnets' net moments 14% too large on average, and gave moments to 13 of 22 that have no magnetic order. Its competing phases and elements may have used any of our builds. Put on one zero, their energies agreed within 0.13 meV per atom in nine of ten, but about one magnetic run in fifty ended in another state."}, "notes": ["The moments are spins alone, and a site's is that within a sphere whose radius is about 0.4 of its atom's shortest bond.", "r²SCAN puts the magnetic metals Cr, Fe and Co too low in energy beside many of their compounds, so one that has been made can seem unstable, most of all where that element is among its competing phases.", "Plain r²SCAN's moments in the antiferromagnetic metals that we tested were about right where the measured ones are large, but 1 to 2 μB too high where those are about 2 μB or less. Plain r²SCAN also gives moments, small or large, to many metals that have no magnetic order."], "caution": "Some of these results are doubtful; see the notes after them.", "structure": {"cell": {"a": 6.075}, "sites": [["Nb", "4a", 0, 0, 0], ["Co", "4c", 0.25, 0.25, 0.25], ["Ru", "4d", 0.75, 0.75, 0.75], ["Ga", "4b", 0.5, 0.5, 0.5]], "relaxed_in": "r²SCAN", "starting_structure": "a calculated one from the Alexandria database"}, "values": {"magnetic_order": "antiferromagnetic", "kind_of_order_is_decided_in_this_method": true, "net_moment_μB_per_formula_unit": 0.0, "site_moments_μB": {"Co": [1.46, -1.46], "Ru": [0.16, -0.16]}, "list_of_orders": [{"order": "the ground state's order (spins opposed in 2/3 of the Co–Co pairs at 4.29 Å and none at 6.07 Å)", "energy_meV_per_magnetic_atom": -55}, {"order": "spins opposed in 2/3 of the Co–Co pairs at 4.29 Å and 1/3 at 6.07 Å", "energy_meV_per_magnetic_atom": -0.3}, {"order": "parallel spins", "energy_meV_per_magnetic_atom": 0}, {"order": "spins opposed in half of the Co–Co pairs at 4.29 Å and all at 6.07 Å", "energy_meV_per_magnetic_atom": 155}]}, "ground_state": {"method": "r²SCAN", "program": "dft", "energy_above_hull_meV_per_atom": 67}, "notes_on_the_results": {"notes": ["By their coarse meshes of k-points, the list's energies can be several meV off.", "The crystal's relaxation began in space group I-4m2 with 4 atoms in the primitive cell, and ended within 0.03 Å of the higher symmetry of space group F-43m.", "Spins are opposed in 2/3 of the Co–Co pairs at 4.30 Å and in none at 6.07 Å. The spins form alternating (010) layers, 3.0 Å apart.", "This is the lowest state found from nine collinear starts. The list's distances and energies, per Co, are from rougher runs with fewer k-points, on the structure relaxed from parallel spins. With the two compared states relaxed and with the full k-points, this state lies 56 meV per Co below parallel spins. The list leaves out the state without moments, which lies at +336."]}}